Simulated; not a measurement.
{"formula": "BaRuO3", "space_group": "R-3m", "property": "core-level shift in X-ray photoemission", "of": {"line": "Ba 3d", "reference": "barium, in space group 229"}, "method": {"name": "r²SCAN without spin–orbit coupling, with a core electron taken out of one atom in a supercell of 60 atoms, and the valence electrons relaxed (ΔSCF). Our own script subtracts the reference crystal's result", "program": "VASP 6.6.1, with our DFT code and pydefect 0.10.1 for a charged supercell's images", "known_error": "Our only tests on magnets were ten lines of Fe, Co, Ni, NiO, Co₃Sn₂S₂, CuBi₂O₄ and VN (to which r²SCAN gives moments), of which divalent Cu's lay 1.5 eV below the measured one, and the others from 0.7 below to 0.4 above, while in ionic oxides without moments most lines were about 1 eV too high."}, "notes": ["The spins were started in the crystal's antiferromagnetic order. The reference, barium, is calculated with no moments allowed, so any shift includes what the moments themselves do.", "The hole leaves the supercell charged. The screening part includes a correction of +0.13 eV for its periodic images, with the electrons' permittivity of 7.0 to 89.7 that our DFT code gives in PBEsol+U.", "Counted from the valence band's top, as the known error's measurements of such crystals are too, a shift tells as much of that top as of the atom's charge. Counted from the Fermi level, as most spectra are, the line would lie higher by up to that top's real distance from the conduction band. The top is r²SCAN's, whose error differs between kinds of state, so a small shift between two crystals with unlike tops may be the functional's.", "The sites of Ba are numbered as the structure lists them, and a value without a site is the mean over its atoms.", "A positive shift is a higher binding energy than the reference's. The initial-state part is from the level's depth in the ground state, and the screening part is positive where the hole is screened less well than in the reference. Satellites, vibrations and surfaces are left out.", "The level's depth is from the crystal's own cell, and the screening part from two runs of the supercell with the same settings, with the hole and without. There the hole's atom is a species of its own, and the others may have softer PAW files.", "The reference was calculated at its measured structure.", "The remaining notes are on the crystal's structure and ground state.", "A real form can lie above another if it is made at high pressure or temperature. DFT can also misrank two forms, as r²SCAN puts rutile above anatase, and hcp Co above bcc.", "r²SCAN can choose the wrong magnetic order, or give one to a crystal that really has none."], "caution": "The crystal's structure or ground state is in some doubt; see the notes after the results.", "structure": {"cell": {"a": 5.755, "c": 21.702}, "sites": [["Ba", "3a", 0, 0, 0], ["Ba", "6c", 0, 0, 0.2191], ["Ru", "3b", 0, 0, 0.5], ["Ru", "6c", 0, 0, 0.3837], ["O", "9e", 0.5, 0, 0], ["O", "18h", 0.1554, 0.8446, 0.5598]], "relaxed_in": "r²SCAN", "starting_structure": "a calculated one from the Materials Project"}, "values": {"binding_energy_from_the_valence_band_top_eV": 779.46, "binding_energy_shift_eV": -1.04, "initial_state_part_eV": -2.5, "screening_part_eV": 1.46, "binding_energy_from_the_valence_band_top_by_site_eV": {"Ba1": 779.31, "Ba2": 779.54}, "binding_energy_shift_by_site_eV": {"Ba1": -1.19, "Ba2": -0.96}, "initial_state_part_by_site_eV": {"Ba1": -2.68, "Ba2": -2.4}, "screening_part_by_site_eV": {"Ba1": 1.49, "Ba2": 1.45}, "counted_from": "the valence band's top", "reference_counted_from": "the Fermi level"}, "ground_state": {"method": "r²SCAN", "program": "our DFT code", "energy_above_hull_meV_per_atom": 6, "magnetic_order": "antiferromagnetic"}, "notes_on_the_results": {"notes": ["The remaining notes are on the crystal's structure and ground state.", "The crystal lies 6 meV per atom above another structure of this formula, one from the Materials Project in space group P6_3/mmc.", "Without a U, the gap in r²SCAN of a compound with moments on an open d shell can be several times too narrow.", "The ground state leaves out spin–orbit coupling, which is strong on Ru, and can change or remove the moments, and with them the order and any gap."]}, "run_times": {"this_property": ["Our DFT code, PBEsol+U DFPT permittivity and Born charges with their ground state (15 atoms, 196 k-points, 256-point k-mesh for the field's response in a reduced basis, spin-polarised): 17 min on 16 vCPUs (Intel Xeon).", "pydefect, image-charge correction: 2 s on 4 vCPUs (Intel Xeon).", "Its runs, timed or not, include those on its reference."]}}